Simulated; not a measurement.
{"formula": "Y3BiS6", "space_group": "R-3", "property": "refractive index and optical absorption", "method": {"name": "r²SCAN with spin–orbit coupling, by independent particles, with the shift that would give HSE06's gap without the coupling, and without excitons, local fields or phonons", "program": "dft", "known_error": "In our tests it missed 15 measured gaps of compounds of Tl, Pb or Bi by 0.4 eV on average, mostly too low, and eight refractive indices were 4% too high."}, "notes": ["Each transition is smeared by 0.1 eV, which limits how well an onset is placed.", "The remaining notes are on the crystal's structure and ground state.", "Without spin–orbit coupling, the gap in r²SCAN+rVV10 of a compound of Pb, Bi or Po can be far wider than the real one, as it is in PbTe and Bi₂Te₃.", "With spin–orbit coupling a gap in r²SCAN+rVV10 is usually too narrow, so it needn't be nearer the real one than the gap without."], "values": {"refractive_index_at_long_wavelengths": 2.6, "electronic_permittivity": 6.74, "refractive_index_at_589_nm": 2.89, "refractive_index_at_589_nm_by_polarisation": {"across c": 2.91, "along c": 2.83}, "birefringence_at_long_wavelengths": 0.045, "birefringence_at_589_nm": 0.08, "abbe_number": null, "onset_of_direct_absorption_at_1_per_μm_eV": 2.45, "onset_above_band_gap_eV": 0.22, "onset_of_direct_absorption_at_10_per_μm_eV": 2.63, "direct_absorption_at_589_nm_per_μm": 0, "efficiency_of_an_ideal_solar_cell_0.5_μm_thick_by_direct_absorption_percent": 12.0}, "structure": {"cell": {"a": 11.461, "c": 13.767}, "sites": [["Y", "18f", 0.0485, 0.2691, 0.2053], ["Bi", "3a", 0, 0, 0], ["Bi", "3b", 0, 0, 0.5], ["S", "18f", 0.0175, 0.2175, 0.3984], ["S", "18f", 0.0308, 0.1927, 0.8688]], "relaxed_in": "r²SCAN+rVV10", "starting_structure": "a calculated one from the Alexandria database"}, "ground_state": {"method": "r²SCAN+rVV10", "program": "dft", "energy_above_hull_meV_per_atom": 66, "magnetic_order": "none"}, "notes_on_the_results": {"notes": ["Every transition is moved up by 0.46 eV, which without the coupling would make the least direct gap 3.04 eV, as in HSE06. The coupling narrows r²SCAN's least direct gap by 0.59 eV, to 1.98 eV, which the shift makes 2.45 eV. It narrows r²SCAN's band gap by 0.64 eV, and the same change turns the 2.86 eV in HSE06 into 2.23 eV.", "The polarisations' onsets lie close together: their spread, from where one reaches 1 per μm to where all do, is 0.03 eV.", "Up to 9 eV, the mean ε₂, smoothed by 0.1 eV, has peaks of 4.1 at 3.0 eV and 8.8 at 5.0 eV.", "The mean index rises by 0.4494 from 656 to 486 nm, for an Abbe number of 4.2, which doesn't count, since the crystal absorbs at or near those wavelengths.", "Sunlight (AM1.5G) offers 10.2 mA/cm² above the band gap of 2.23 eV, of which a film 500 nm thick on a mirror, with no reflection at its front, absorbs 6.8 by direct transitions. With only the radiative loss of a perfect absorber with that gap, a film's efficiency would be 12.0%.", "Without the coupling, by the same functional and shift, absorption would reach 1 per μm at 3.06 eV, which is 0.20 eV above its band gap of 2.86 eV; the index at 589 nm would be 2.75; the Abbe number would be 9.3; a film's efficiency would be 3.7%.", "The remaining notes are on the crystal's structure and ground state.", "Another structure of this formula, one from Alexandria in space group P2_1/m, lies 45 meV per atom below the crystal."]}, "run_times": {"this_property": ["r²SCAN single point (20 atoms, 3×3×3 k-mesh): 12 s on 4 vCPUs (AMD EPYC).", "r²SCAN single point (20 atoms, 81 k-points): 9 s on 16 vCPUs (AMD EPYC).", "r²SCAN single point with band energies (20 atoms, 3×3×3 k-mesh, bands at 35 k-points): 8 s on 16 vCPUs (AMD EPYC).", "r²SCAN single point with band energies (20 atoms, 3×3×3 k-mesh, bands at 12 k-points): 15 s on 4 vCPUs (AMD EPYC).", "HSE06 single point with band energies (20 atoms, 3×3×3 k-mesh, bands at 3 k-points): 37 s on 16 vCPUs (AMD EPYC).", "r²SCAN+SOC single point with band energies (20 atoms, 3×3×3 k-mesh, with a search for the band edges over many further k-points): 16 s on 16 vCPUs (AMD EPYC).", "r²SCAN+SOC single point with independent-particle optics (20 atoms, 3×3×3 k-mesh, 9×9×9 k-mesh for the optics, 416 bands): 8.3 min on 16 vCPUs (AMD EPYC).", "r²SCAN single point with independent-particle optics (20 atoms, 3×3×3 k-mesh, 9×9×9 k-mesh for the optics, 208 bands): 46 s on 16 vCPUs (AMD EPYC).", "r²SCAN single point with independent-particle optics (20 atoms, 32 k-points, 208 bands, k·p interpolation between the k-points): 94 s on 4 vCPUs (AMD EPYC).", "Together these used 2.9 vCPU-hours."]}}